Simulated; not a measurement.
{"formula": "Li7UO6", "space_group": "R3", "property": "band gap", "method": {"name": "HSE06, without phonons or spin–orbit coupling", "program": "dft", "known_error": "We have no test on such magnets, and in our tests on four magnetic dioxides of actinides HSE06 missed the measured gap by 0.3 eV on average."}, "notes": ["Spin–orbit coupling, which is left out, splits a partly filled f shell, and may change this gap markedly.", "Coordinates of k are in the reciprocal axes of the conventional cell.", "The remaining notes are on the crystal's structure and ground state.", "The ground state's moments on uranium are the spins alone, without the orbital moments that spin–orbit coupling brings. The real moments on uranium, and their order, may be quite different, or they may vanish.", "r²SCAN+U can choose the wrong magnetic order, or give one to a crystal that really has none."], "caution": "The crystal's structure or ground state is in some doubt; see the notes after the results.", "structure": {"cell": {"a": 5.638, "c": 15.507}, "sites": [["Li", "3a", 0, 0, 0], ["Li", "9b", 0.0018, 0.3867, 0.4741], ["Li", "9b", 0.0143, 0.7264, 0.5674], ["U", "3a", 0, 0, 0.3557], ["O", "9b", 0.0419, 0.6772, 0.1084], ["O", "9b", 0.0442, 0.3416, 0.9362]], "relaxed_in": "r²SCAN+U (U = 1 eV on uranium)", "starting_structure": "a calculated one from the Alexandria database"}, "values": {"band_gap_eV": 4.03, "gap_type": "direct", "valence_top_at": "zone-boundary point k = (0, 0, 1.5)", "conduction_bottom_at": "zone-boundary point k = (0, 0, 1.5)", "least_direct_gap_eV": 4.03, "band_gap_with_spin_orbit_eV": null, "sizes_of_the_largest_moments_within_atomic_spheres_μB": {"U": 0.88}}, "ground_state": {"method": "r²SCAN+U", "program": "dft", "energy_above_hull_meV_per_atom": 19, "band_gap_eV": 2.79, "band_gap_with_spin_orbit_eV": 2.57, "magnetic_order": "ferromagnetic", "kind_of_order_is_decided_in_this_method": false}, "notes_on_the_results": {"notes": ["Both edges belong to the majority spin.", "HSE06 with spin–orbit coupling isn't set up here for magnets. The change that the coupling makes in r²SCAN+U would leave a gap of 3.80 eV, but what it does to this partly filled shell there needn't hold in HSE06.", "The remaining notes are on the crystal's structure and ground state.", "The crystal lies 19 meV per atom above another structure of this formula, one built by analogy with a form of Li₇BiO₆, in space group P1.", "The magnetic order is undecided, since the lowest states are too close to rank with confidence.", "The gap depends on the order: in r²SCAN+U and on the same k-points, another state, with opposed spins and no net moment, has a gap that is 0.07 eV wider."]}, "run_times": {"this_property": ["HSE06 single point with band energies, 2 runs (14 atoms, 4×4×4 k-mesh, bands at 1 k-point, spin-polarised): 43 to 45 s each on 16 vCPUs (AMD EPYC).", "PBEsol+U single point, 2 runs (14 atoms, 16 k-points, spin-polarised): 4 to 5 s each on 4 vCPUs.", "PBEsol+U search for the lowest filling of the orbitals (14 atoms, 16 k-points, spin-polarised, light settings): 3 s on 4 vCPUs (AMD EPYC).", "Together these used 24 vCPU-minutes."]}}